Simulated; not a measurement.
{"formula": "CaFeCoB2", "space_group": "I-4m2", "property": "Bader charges", "method": {"name": "r²SCAN, with Bader's analysis of the density", "program": "our DFT code", "known_error": "In our tests on over 100 crystals, our DFT code's and VASP's mean charges of an element differed by 0.01 e in the median, and by about 0.3 e at most, in perchlorates, where our DFT code's match a calculation with all the electrons."}, "notes": ["Sites are numbered by element in the order of the structure's list, and are given only where an element's atoms differ by 0.05 e or more.", "A range is over the atoms of one site, which the magnetic order or its distortion makes unlike.", "A Bader charge is not an oxidation state: in a salt it's usually smaller, and in an alloy it also counts how the atoms share the space.", "Our own script averages the atoms' charges, and gives any maximum of the density on a bond between two like atoms of a non-metal or metalloid to those atoms.", "Electrons between the atoms, as in an electride, count as an atom's unless the density has a maximum there.", "The remaining notes are on the crystal's structure and ground state.", "r²SCAN puts the magnetic metals Cr, Fe and Co too low in energy beside many of their compounds, so one that has been made can seem unstable, most of all where that element is among its competing phases.", "r²SCAN can give a metal moments that are too large, or that the real one lacks, and can choose the wrong order."], "caution": "The crystal's structure or ground state is in some doubt; see the notes after the results.", "structure": {"cell": {"a": 3.603, "c": 9.804}, "sites": [["Ca", "2a", 0, 0, 0], ["Fe", "2c", 0, 0.5, 0.25], ["Co", "2d", 0, 0.5, 0.75], ["B", "4e", 0, 0, 0.3268]], "relaxed_in": "r²SCAN", "starting_structure": "a calculated one from the Alexandria database"}, "values": {"mean_charges_e": {"Ca": 1.42, "Fe": 0.04, "Co": -0.18, "B": -0.64}, "charges_of_unlike_sites_e": {"Fe": {"from": -0.03, "to": 0.1}}, "mean_basin_volumes_Å3": {"Ca": 13.2, "Fe": 12.2, "Co": 12.5, "B": 12.9}}, "ground_state": {"method": "r²SCAN", "program": "our DFT code", "energy_above_hull_meV_per_atom": 94, "magnetic_order": "antiferromagnetic"}, "notes_on_the_results": {"notes": ["The remaining notes are on the crystal's structure and ground state.", "In its magnetic order, a distortion shifts atoms by up to 0.04 Å, which is averaged out in the structure that is given."]}, "run_times": {"this_property": ["Our DFT code, r²SCAN single point with Bader charges (20 atoms, 576 k-points, spin-polarised): 7.5 min on 16 vCPUs (AMD EPYC)."]}}